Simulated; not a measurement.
{"formula": "Cs3LaCe2Te6", "space_group": "C2/m", "property": "altermagnetism and spin splitting", "method": {"name": "r²SCAN+rVV10", "program": "dft", "known_error": "Its classing of a given order agreed with a second analysis for all 137 antiferromagnets in our tests, so it is as sure as the calculated order and structure."}, "notes": ["The values leave out spin–orbit coupling.", "The remaining notes are on the crystal's structure and ground state.", "r²SCAN leaves the 4f electron of trivalent Ce at the Fermi level, which can make an insulator a metal. A partly filled 4f shell has several states in r²SCAN, and a calculation can end in one that is up to 0.1 eV per atom above the lowest.", "r²SCAN+rVV10 can choose the wrong magnetic order, or give one to a crystal that really has none."], "caution": "The crystal's structure or ground state is in some doubt; see the notes after the results.", "values": {"is_altermagnet": false, "largest_spin_moment_within_a_sphere_μB": 1.05}, "structure": {"cell": {"a": 8.144, "b": 14.105, "c": 9.256, "beta": 107.05}, "sites": [["Cs", "2a", 0, 0, 0], ["Cs", "4g", 0, 0.3341, 0], ["La", "2d", 0, 0.5, 0.5], ["Ce", "4h", 0, 0.1667, 0.5], ["Te", "4i", 0.2301, 0, 0.6972], ["Te", "8j", 0.2337, 0.3322, 0.6975]], "relaxed_in": "r²SCAN+rVV10", "starting_structure": "a calculated one from the Alexandria database"}, "ground_state": {"method": "r²SCAN+rVV10", "program": "dft", "energy_above_hull_meV_per_atom": 0, "magnetic_order": "antiferromagnetic"}, "notes_on_the_results": {"notes": ["In the calculated order, spins are opposed in all of the Ce–Ce pairs at 4.70 Å. The real crystal's pattern can be another.", "It isn't an altermagnet, since an inversion takes one spin's atoms to the other's, which makes the two spins' bands the same at every k-point. None of the orders that were searched is one.", "The remaining notes are on the crystal's structure and ground state.", "Beside the open 4f shell of trivalent Ce, the gap in r²SCAN+rVV10 usually opens at the 4f levels, and one of this size was typically a third of HSE06's in our tests."]}}